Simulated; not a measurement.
{"material": "amorphous Y₆₄Lu₃₆ oxide", "family": "amorphous high-κ oxides", "design": {"base": "Y", "second": "Lu", "second_percent": 36, "third": null, "third_percent": 0, "fourth": null, "fourth_percent": 0, "nitrogen": 0}, "nominal_atomic_percent": {"Lu": 14.4, "O": 60.0, "Y": 25.6}, "method": "One cell of this glass, which learned potentials quenched from the melt and DFT then relaxed. One cell's values scatter about the glass's. Springs kept the hot anions from pairing. So fast a quench leaves more disorder than a real glass has, and the composition may really crystallise or unmix. VASP then calculated the cells in r²SCAN+rVV10 at one k-point, without spin. A cell counts as relaxed if no force is over 0.15 eV/Å. A learned potential proposes how the ions follow a strain or a field, and directions in which it slides are pinned. That can leave one cell's modulus a fifth too high. The moduli are Voigt's averages, an upper bound. Neighbours are counted within 1.32 times the cation's usual distance to its three nearest anions, and their means are over the cations. The mean bond length averages each kind of bond's median. The formation energy is from the elements' crystals and molecules, whose runs had their own cutoff and k-meshes, with no correction. The electrons' responses are plain r²SCAN's. The spectrum is of independent electrons on a finer mesh, with the empty bands raised by HSE06's shift. Tauc's line is fitted where α is 30,000 to 200,000 per cm, and no gap is given where it ends well below the cells' lowest transitions. The index is at 633 nm, from ε∞ in a finite field, with that spectrum's dispersion.", "check_against_measurements": {"summary": "Against measurements on dense films and bulk glasses of oxides and oxynitrides, this method's mean error, and its root-mean-square error in a change, were: density 1% low and 5% (45 cases); Young's modulus 18% low and 21% (29 cases); index 1% high and 3% (34 cases); dielectric constant κ 3% low and 37% (76 cases); Tauc gap 13% low and 23% (31 cases, and 1 with no value). Over amorphous materials of all sorts, they were 1% high and 2% for 50 bond lengths, and 1% high and 13% for 53 coordination numbers. No formation energy or thermal conductivity was compared.", "properties": {"density": {"bar": "met", "least_change_taken_as_resolved": "12%"}, "Young's modulus": {"bar": "missed, with an error in a change of 21% (23% among films), against a bar of 11% and 64% for predicting no change", "least_change_taken_as_resolved": "26%"}, "refractive index": {"bar": "missed, with an error in a change of 4.1% among films, against a bar of 3.5% and 19% for predicting no change", "least_change_taken_as_resolved": "7%"}, "dielectric constant κ": {"bar": "missed, with an error in a change of 37% (45% among films), against a bar of 15% and 90% for predicting no change", "least_change_taken_as_resolved": "57%"}, "Tauc gap": {"bar": "missed, with an error in a change of 23%, against a bar of 9% and 39% for predicting no change", "least_change_taken_as_resolved": "26%"}, "mean bond length": {"bar": "missed, with an error in a change of 2.7% among films, against a bar of 2% and 22% for predicting no change", "least_change_taken_as_resolved": "4%"}, "mean coordination number": {"bar": "missed, with an error in a change of 13% (15% among films), against a bar of 10% and 69% for predicting no change", "least_change_taken_as_resolved": "17%"}}}, "atoms_in_the_cell": {"Lu": 15, "O": 60, "Y": 25}, "density_g_per_cm3": 6.653, "youngs_modulus_gpa": 116.139, "mean_coordination": 6.025, "mean_bond_length_angstrom": 2.26, "formation_energy_ev_per_atom": -3.777, "static_dielectric_constant": 17.334, "refractive_index": 1.993, "tauc_gap_ev": 4.824, "bulk_modulus_gpa": 99.782, "shear_modulus_gpa": 44.463, "electronic_dielectric_constant": 3.858, "hse06_gap_between_levels_at_gamma_ev": 4.739, "failures": [], "structure_from_the_learned_potential": {"cubic_cell_side_angstrom": 11.374, "positions_angstrom": {"Lu": [[11.23, 7.425, 8.383], [7.022, 5.409, 9.807], [5.126, 5.966, 1.348], [2.099, 6.034, 0.146], [0.654, 10.245, 4.847], [10.255, 1.251, 11.051], [7.656, 5.689, 6.749], [9.618, 10.265, 2.397], [2.324, 8.938, 7.409], [7.086, 0.809, 2.943], [1.255, 3.652, 2.491], [4.134, 10.826, 4.461], [8.088, 7.43, 0.564], [4.138, 0.391, 0.775], [1.13, 0.442, 1.932]], "O": [[3.049, 11.044, 7.867], [1.388, 5.909, 3.996], [7.012, 6.889, 2.296], [0.378, 6.471, 10.22], [2.807, 1.772, 2.147], [6.269, 1.336, 7.177], [5.011, 10.457, 10.652], [0.32, 5.162, 1.321], [8.789, 9.632, 6.86], [0.448, 0.675, 6.074], [3.46, 9.141, 5.644], [9.123, 1.19, 6.855], [6.348, 1.584, 9.977], [6.177, 6.795, 11.069], [6.667, 6.944, 8.246], [5.756, 1.617, 1.411], [8.539, 0.057, 4.282], [0.213, 2.269, 1.13], [8.53, 0.923, 1.066], [5.524, 4.777, 3.184], [4.59, 5.849, 6.162], [2.206, 10.441, 3.449], [1.434, 6.822, 7.066], [3.219, 5.001, 9.954], [3.897, 3.127, 7.672], [3.427, 3.406, 4.78], [8.779, 0.217, 9.571], [1.273, 7.805, 1.344], [5.412, 1.354, 4.374], [1.254, 4.152, 7.147], [9.901, 8.22, 1.298], [0.153, 0.81, 9.371], [1.411, 9.144, 9.379], [3.507, 1.379, 10.322], [10.928, 10.803, 0.733], [9.785, 6.053, 4.25], [5.962, 9.86, 5.05], [0.302, 3.244, 4.555], [7.838, 2.84, 2.923], [7.383, 4.147, 5.423], [11.047, 0.226, 3.464], [3.137, 4.752, 1.84], [2.313, 10.57, 0.558], [0.15, 9.2, 6.697], [10.141, 9.018, 9.31], [10.626, 8.897, 3.857], [9.104, 3.128, 10.35], [7.515, 9.996, 2.014], [9.736, 6.493, 7.047], [8.855, 6.429, 10.054], [7.282, 7.343, 5.343], [4.763, 10.3, 2.485], [6.87, 4.079, 8.137], [5.882, 4.209, 11.308], [3.747, 7.473, 0.296], [7.359, 9.009, 10.645], [3.894, 7.724, 8.254], [4.373, 7.438, 3.034], [6.141, 9.767, 7.991], [8.59, 5.047, 1.103]], "Y": [[5.017, 0.213, 8.635], [3.054, 8.859, 1.926], [6.262, 8.659, 3.247], [10.428, 10.96, 7.895], [8.094, 8.606, 8.713], [4.53, 2.873, 2.873], [7.387, 11.115, 6.161], [7.235, 11.085, 11.119], [7.964, 2.106, 8.566], [3.04, 5.497, 7.814], [10.126, 1.618, 4.886], [11.16, 6.908, 2.681], [1.987, 2.464, 6.265], [5.339, 8.094, 6.545], [0.15, 5.306, 5.662], [1.987, 11.254, 9.768], [10.23, 4.958, 11.046], [3.616, 5.714, 4.2], [9.414, 8.055, 5.462], [7.796, 5.025, 3.419], [5.507, 3.162, 6.12], [5.054, 8.317, 10.046], [0.076, 8.872, 11.168], [7.56, 2.991, 0.733], [4.482, 3.213, 9.869]]}}, "structure_relaxed_by_dft": {"cubic_cell_side_angstrom": 11.317, "positions_angstrom": {"Lu": [[10.701, 6.742, 8.661], [7.206, 5.322, 9.885], [5.296, 5.904, 1.423], [2.264, 5.944, 0.283], [0.707, 10.28, 4.741], [10.148, 1.229, 10.866], [7.109, 5.803, 6.682], [9.607, 10.176, 2.275], [1.878, 8.659, 7.385], [6.914, 0.559, 2.889], [1.288, 3.573, 2.586], [4.026, 10.891, 4.4], [8.121, 7.609, 0.64], [4.161, 0.451, 0.662], [1.118, 0.466, 1.781]], "O": [[2.957, 0.475, 7.614], [1.469, 5.903, 4.138], [7.144, 6.764, 2.382], [0.559, 6.26, 10.334], [2.766, 1.814, 2.071], [6.184, 1.354, 7.143], [4.998, 10.361, 10.548], [0.484, 5.178, 1.518], [8.718, 9.703, 6.821], [0.379, 0.722, 5.959], [3.081, 9.339, 5.731], [8.978, 1.228, 6.653], [6.35, 1.517, 9.886], [6.326, 6.746, 11.106], [6.49, 6.949, 8.426], [5.751, 1.667, 1.435], [8.406, 11.036, 4.157], [0.145, 2.402, 0.948], [8.461, 0.747, 1.047], [5.65, 4.663, 3.296], [4.696, 5.871, 6.163], [2.225, 10.437, 3.241], [1.052, 6.666, 7.221], [3.354, 5.004, 9.941], [3.88, 3.304, 7.615], [3.335, 3.341, 4.755], [8.757, 0.191, 9.384], [1.448, 7.799, 1.351], [5.383, 1.357, 4.366], [1.175, 4.027, 7.162], [10.064, 8.179, 1.225], [0.065, 1.099, 9.126], [1.427, 9.565, 9.218], [3.607, 1.521, 10.225], [10.916, 10.762, 0.54], [9.805, 6.123, 4.315], [5.726, 9.851, 5.046], [0.032, 3.291, 4.352], [8.038, 2.523, 3.143], [7.413, 4.083, 5.535], [10.961, 0.293, 3.307], [3.261, 4.743, 1.976], [2.348, 10.588, 0.427], [11.298, 9.224, 6.463], [10.191, 8.673, 9.223], [10.624, 8.887, 3.787], [8.96, 3.1, 10.333], [7.555, 9.582, 1.806], [9.131, 6.607, 7.174], [9.093, 6.191, 10.181], [7.135, 7.529, 5.327], [4.915, 10.406, 2.46], [6.628, 4.051, 8.244], [5.999, 4.177, 0.062], [3.899, 7.399, 0.328], [7.373, 8.933, 10.423], [3.675, 7.68, 8.193], [4.431, 7.456, 3.115], [6.02, 9.733, 7.873], [8.737, 4.739, 1.381]], "Y": [[4.934, 0.256, 8.562], [3.221, 8.893, 1.813], [6.356, 8.527, 3.373], [10.392, 11.011, 7.663], [8.079, 8.53, 8.499], [4.505, 2.873, 2.848], [7.26, 11.058, 6.099], [7.217, 10.97, 10.912], [7.914, 2.139, 8.436], [2.917, 5.406, 7.854], [9.821, 1.663, 4.6], [11.248, 6.975, 2.73], [2.039, 2.26, 6.465], [5.031, 8.238, 6.505], [0.109, 5.137, 5.598], [1.931, 0.273, 9.57], [10.365, 4.66, 11.311], [3.654, 5.662, 4.195], [9.44, 8.099, 5.484], [7.947, 4.896, 3.512], [5.442, 3.125, 6.038], [5.114, 8.161, 9.923], [0.293, 8.835, 11.003], [7.61, 2.878, 0.888], [4.712, 3.301, 9.724]]}}, "run_times": ["melt and quench on the learned potential PET-MAD-S 1.6 (with VASP's single points, to correct its pressure), 6 runs (100 atoms): 8,346 to 21,995 s each on 4 vCPUs (AMD EPYC).", "r²SCAN+rVV10 relaxation in VASP, 6 runs (100 atoms): 1,856 to 4,760 s each on 16 vCPUs (AMD EPYC).", "r²SCAN response to a field in VASP, 4 runs (100 atoms): 1,963 to 5,810 s each on 16 vCPUs (AMD EPYC, Intel Xeon).", "r²SCAN+rVV10 force constants in VASP, 4 runs (100 atoms): 876 to 1,815 s each on 16 vCPUs (AMD EPYC).", "r²SCAN+rVV10 elastic constants in VASP, 6 runs (100 atoms): 1,490 to 3,581 s each on 16 vCPUs (AMD EPYC, Intel Xeon).", "HSE06 levels in VASP, 4 runs (100 atoms): 759 to 1,000 s each on 16 vCPUs (AMD EPYC).", "r²SCAN optical spectrum in VASP, 4 runs (100 atoms): 1,526 to 1,884 s each on 16 vCPUs (AMD EPYC, Intel Xeon)."]}